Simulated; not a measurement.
{"material": "amorphous SiO₂/largely crystalline HfO₂ with an oxide layer of 75% Sr and 25% Li", "family": "dipole layers between amorphous silica and largely crystalline hafnia", "design": {"dopant": "Sr", "codopant": "Li", "share": 25}, "added_cations_1e14_per_cm2": {"Li": 1.81, "Sr": 5.44}, "method": "Learned potentials made this structure. NEP89 quenched the two films, and PET-MAD relaxed them, and then, with every mass set to 25 u, melted the middle of the stack at 5000 K, held it at 3200 K for 4.5 ps, cooled it to 1400 K in 9 ps and then to 100 K, and relaxed it. r²SCAN at 500 eV (PAW, Γ point, dipole correction) then relaxed it for up to 12 steps, towards 0.12 eV/Å. Atoms tagged 0 stayed where the potentials put them, and those tagged 2 moved as one body. The undoped stacks' and crystalline oxides' values were calculated beforehand in the DFT code, with the same PAW files. A threshold shift is the vacuum step of a blank, which is the same stack with a layer of HfO₂, less this stack's.", "check_against_measurements": "This method missed its check: for six elements, differences between mean shifts were 0.32 V off, where 0.25 was allowed and predicting no change gives 0.44. That supports a large change's direction, and not its size. The other quantities are unchecked. No measured shift was compared for Li. Measured with Sr alone, in other stacks: the most negative of five caps of unknown dose (Kirsch et al., Applied Physics Letters, 2008), whose shifts were 0.25 to 0.6 V in size (Sivasubramani et al., VLSI Symposium 2007).", "limits": "There is no silicon channel, gate metal or fixed charge, and the layer was put at the interface by hand. The potentials have no explicit long-range electrostatics. PET-MAD's energies favour large dipoles more than r²SCAN's do, so it probably exaggerates differences between layers. The slab's free faces can set its gap. The melt's height is fixed by an assumed volume for each oxide, which the added thickness mostly repeats.", "note": "This is one small glass. Its step scatters from glass to glass by 0.6 to 1.2 V, depending on the layer, so only the mean of many is a prediction. A state's shares are as the DFT code divides it among the atoms, and another division would give other shares.", "zero_of_the_shifts": "The blank only adds HfO₂ to HfO₂, which should shift nothing, yet its vacuum step lies 0.26 ± 0.05 V from that of the stack with no layer, for an unknown cause. So the zero of these shifts is unsure by about that much, and those from the blank were mostly more negative than the measured ones.", "threshold_shift_of_all_cells_V": {"mean": -1.219, "standard_error": 0.075, "cells": 128, "mean_from_the_stack_with_no_layer": -0.954}, "r2SCAN": {"vacuum_step_hafnia_less_silica_eV": 0.29, "slab_gap_eV": 3.647, "highest_filled_state_shares": {"O": 0.96, "Si": 0.0, "Hf": 0.04, "Sr": 0.0, "Li": 0.0}, "lowest_empty_state_shares": {"O": 0.69, "Si": 0.2, "Hf": 0.01, "Sr": 0.08, "Li": 0.02}, "threshold_shift_V": -1.907, "largest_force_left_eV_per_angstrom": 0.076, "dopants": {"Li": {"effective_coordination_number": 3.26, "oxygen_bond_angstrom": 1.865, "share_of_its_oxygens_on_Si": 0.88, "share_of_its_oxygens_on_Hf": 0.12}, "Sr": {"effective_coordination_number": 5.13, "oxygen_bond_angstrom": 2.517, "share_of_its_oxygens_on_Si": 0.52, "share_of_its_oxygens_on_Hf": 0.67}}, "Si_O_Si_bridges": 42, "oxygens_on_one_Si": 12, "O_O_bonds": 0}, "structure_from_the_learned_potentials": {"cell_angstrom": [10.5, 10.5, 29.0], "elements": "O O O O Si O Si O O O O O Si O O Si Si Si O Si Si O O O Si O Si O O Si O O O Si O O O O O Si Si O O Si O O O O O Si Si O O O O O O Si Si O Si O O O Si Si O O Si O O Si O O Hf Hf O O O O O O O O O Hf Hf O Hf O Hf Hf Hf Hf O O Hf O Hf O O O O O O O O Hf Hf O Hf Hf Hf O O O Hf O O O O O O Hf O Hf O O O O O O Hf Hf O O O Hf O O O O Hf Hf Sr Sr Sr O Li O Sr O O Sr O Li O Sr O", "tags": "101100001101111010111001000011101101111100010001011101000000111001010010112112121122211212111222212212111212222211222221211211111212212111122212111111111111111", "positions_angstrom": [[4.43, 8.199, 10.222], [8.443, 6.073, 7.98], [6.415, 5.707, 12.821], [5.029, 10.266, 11.803], [9.724, 2.888, 8.461], [2.887, 0.908, 8.166], [4.263, 3.494, 7.133], [10.034, 6.24, 5.97], [0.778, 9.19, 10.308], [1.635, 9.464, 15.515], [4.219, 4.968, 6.467], [9.166, 6.462, 10.539], [3.532, 1.789, 9.414], [4.367, 5.781, 11.09], [0.368, 7.561, 12.284], [7.697, 0.242, 5.991], [5.128, 1.369, 15.739], [8.454, 5.959, 6.347], [6.807, 1.787, 11.118], [1.515, 8.102, 11.311], [4.859, 6.075, 12.676], [3.634, 6.554, 8.328], [2.22, 6.694, 6.164], [3.741, 0.541, 16.2], [1.938, 1.7, 7.079], [7.77, 4.581, 5.756], [6.352, 8.117, 6.25], [4.83, 7.526, 6.106], [7.727, 4.247, 10.137], [5.922, 0.533, 10.616], [8.913, 2.691, 12.171], [3.028, 2.708, 6.377], [8.931, 8.851, 9.175], [8.777, 5.353, 9.435], [8.655, 2.882, 7.274], [9.074, 1.995, 9.688], [4.862, 7.758, 12.823], [2.695, 9.0, 12.017], [2.837, 1.873, 10.845], [8.103, 2.776, 10.815], [7.491, 9.409, 8.634], [9.236, 10.458, 5.547], [0.541, 7.594, 8.065], [2.29, 0.466, 15.354], [6.641, 9.567, 5.518], [3.904, 3.24, 8.726], [10.012, 4.357, 9.096], [6.883, 9.884, 10.045], [6.643, 8.289, 7.833], [3.702, 6.757, 9.934], [7.567, 5.626, 13.989], [2.546, 0.992, 13.86], [7.672, 0.173, 7.625], [8.386, 8.482, 12.227], [0.144, 10.117, 7.832], [0.609, 8.67, 5.663], [5.844, 3.1, 6.962], [0.024, 8.908, 8.913], [0.727, 7.261, 6.464], [7.322, 1.73, 5.439], [9.244, 7.174, 12.03], [6.027, 1.446, 17.134], [2.158, 6.902, 10.461], [1.306, 0.767, 5.907], [0.179, 10.134, 6.202], [4.318, 8.805, 11.722], [0.671, 2.4, 7.88], [8.957, 6.005, 13.124], [3.73, 6.478, 6.731], [7.495, 7.1, 5.704], [4.952, 0.996, 9.471], [7.357, 3.101, 6.345], [5.059, 5.465, 19.902], [10.008, 1.935, 19.923], [7.428, 7.172, 23.133], [2.609, 3.44, 19.397], [10.011, 5.294, 19.949], [8.575, 1.922, 23.561], [9.539, 10.434, 14.104], [8.902, 3.674, 21.748], [7.586, 2.487, 19.226], [10.494, 8.974, 20.02], [3.325, 5.419, 23.559], [0.928, 3.67, 21.555], [0.888, 8.922, 23.514], [0.616, 0.394, 19.453], [0.41, 3.315, 16.229], [8.577, 8.92, 23.561], [5.973, 3.714, 19.294], [6.176, 3.674, 21.549], [10.058, 9.858, 15.939], [4.022, 4.62, 16.072], [0.398, 7.083, 19.479], [7.428, 3.672, 23.135], [3.331, 8.926, 23.558], [6.135, 8.924, 23.502], [4.767, 8.924, 22.028], [0.989, 3.458, 18.293], [10.019, 8.923, 22.039], [3.33, 1.923, 23.557], [9.147, 2.517, 17.038], [3.647, 3.672, 21.74], [9.93, 0.027, 17.892], [8.876, 7.371, 18.798], [9.893, 5.123, 17.036], [3.651, 7.173, 21.748], [4.676, 2.294, 19.934], [4.767, 1.924, 22.028], [7.43, 0.171, 23.134], [0.886, 1.924, 23.516], [10.018, 1.923, 22.04], [2.18, 3.671, 23.138], [7.945, 0.842, 17.929], [4.128, 3.843, 17.975], [8.9, 7.176, 21.743], [6.13, 5.423, 23.505], [2.18, 7.172, 23.139], [6.177, 7.171, 21.547], [0.929, 7.175, 21.554], [9.692, 7.909, 16.147], [3.65, 0.175, 21.741], [3.879, 6.438, 16.936], [1.14, 1.364, 16.108], [2.185, 0.172, 23.14], [1.912, 7.729, 18.361], [6.939, 7.993, 19.447], [7.141, 9.876, 19.017], [7.544, 4.835, 18.305], [8.056, 10.38, 16.197], [0.883, 5.427, 23.506], [3.963, 5.372, 13.812], [8.573, 5.425, 23.558], [4.764, 5.422, 22.03], [3.727, 6.777, 18.891], [6.134, 1.925, 23.502], [4.775, 8.426, 19.709], [2.346, 5.493, 19.617], [9.279, 3.732, 18.779], [2.324, 1.318, 19.227], [8.903, 0.172, 21.749], [0.929, 0.171, 21.559], [6.178, 0.172, 21.548], [8.32, 6.465, 17.059], [10.014, 5.426, 22.034], [4.498, 0.204, 18.767], [8.078, 1.928, 14.605], [7.114, 9.044, 14.366], [6.506, 7.29, 17.753], [3.09, 0.596, 12.198], [7.826, 4.196, 14.553], [1.538, 7.034, 15.987], [2.158, 4.439, 15.778], [4.69, 2.887, 15.299], [9.61, 0.138, 11.831], [0.207, 3.374, 14.305], [9.43, 4.088, 13.293], [5.92, 0.654, 14.555], [2.372, 3.297, 13.267], [7.313, 6.696, 15.173]]}, "structure_after_r2SCAN": {"cell_angstrom": [10.5, 10.5, 29.0], "elements": "O O O O Si O Si O O O O O Si O O Si Si Si O Si Si O O O Si O Si O O Si O O O Si O O O O O Si Si O O Si O O O O O Si Si O O O O O O Si Si O Si O O O Si Si O O Si O O Si O O Hf Hf O O O O O O O O O Hf Hf O Hf O Hf Hf Hf Hf O O Hf O Hf O O O O O O O O Hf Hf O Hf Hf Hf O O O Hf O O O O O O Hf O Hf O O O O O O Hf Hf O O O Hf O O O O Hf Hf Sr Sr Sr O Li O Sr O O Sr O Li O Sr O", "tags": "101100001101111010111001000011101101111100010001011101000000111001010010112112121122211212111222212212111212222211222221211211111212212111122212111111111111111", "positions_angstrom": [[4.443, 8.288, 10.136], [8.443, 6.073, 7.98], [6.55, 5.767, 12.645], [5.046, 10.346, 11.749], [9.724, 2.888, 8.461], [2.887, 0.908, 8.166], [4.263, 3.494, 7.133], [10.034, 6.24, 5.97], [0.816, 9.199, 10.278], [1.7, 9.627, 15.389], [4.219, 4.968, 6.467], [9.262, 6.506, 10.502], [3.553, 1.783, 9.392], [4.498, 5.838, 10.973], [0.469, 7.589, 12.281], [7.697, 0.242, 5.991], [5.198, 1.549, 15.521], [8.454, 5.959, 6.347], [6.777, 1.88, 11.051], [1.585, 8.145, 11.294], [5.004, 6.155, 12.538], [3.634, 6.554, 8.328], [2.22, 6.694, 6.164], [3.856, 0.674, 16.032], [1.938, 1.7, 7.079], [7.77, 4.581, 5.756], [6.352, 8.117, 6.25], [4.83, 7.526, 6.106], [7.716, 4.311, 10.092], [5.946, 0.592, 10.572], [8.906, 2.787, 12.122], [3.028, 2.708, 6.377], [8.931, 8.837, 9.137], [8.807, 5.387, 9.436], [8.655, 2.882, 7.274], [9.056, 2.016, 9.678], [4.994, 7.829, 12.694], [2.762, 9.056, 11.974], [2.85, 1.875, 10.806], [8.083, 2.847, 10.782], [7.491, 9.409, 8.634], [9.236, 10.458, 5.547], [0.541, 7.594, 8.065], [2.381, 0.611, 15.238], [6.641, 9.567, 5.518], [3.904, 3.24, 8.726], [10.012, 4.357, 9.096], [6.902, 9.921, 10.034], [6.643, 8.289, 7.833], [3.755, 6.818, 9.901], [7.635, 5.748, 13.881], [2.603, 1.09, 13.726], [7.672, 0.173, 7.625], [8.533, 8.609, 12.121], [0.144, 10.117, 7.832], [0.609, 8.67, 5.663], [5.844, 3.1, 6.962], [0.024, 8.908, 8.913], [0.727, 7.261, 6.464], [7.322, 1.73, 5.439], [9.341, 7.266, 11.981], [6.144, 1.697, 16.877], [2.226, 6.936, 10.462], [1.306, 0.767, 5.907], [0.179, 10.134, 6.202], [4.377, 8.876, 11.647], [0.671, 2.4, 7.88], [9.045, 6.106, 13.067], [3.73, 6.478, 6.731], [7.495, 7.1, 5.704], [4.979, 1.002, 9.4], [7.357, 3.101, 6.345], [5.2, 5.746, 19.64], [10.135, 2.19, 19.668], [7.554, 7.45, 22.874], [2.74, 3.706, 19.181], [10.136, 5.566, 19.692], [8.701, 2.201, 23.302], [9.624, 10.636, 13.978], [9.028, 3.952, 21.489], [7.697, 2.726, 19.013], [10.635, 9.239, 19.757], [3.451, 5.697, 23.299], [1.054, 3.948, 21.296], [1.015, 9.2, 23.254], [0.758, 0.659, 19.212], [0.524, 3.509, 16.036], [8.703, 9.199, 23.302], [6.1, 3.974, 19.064], [6.302, 3.953, 21.289], [10.13, 10.022, 15.791], [4.118, 4.815, 15.849], [0.523, 7.353, 19.231], [7.554, 3.951, 22.875], [3.457, 9.204, 23.298], [6.261, 9.202, 23.243], [4.893, 9.203, 21.768], [1.113, 3.708, 18.078], [10.145, 9.201, 21.78], [3.456, 2.201, 23.298], [9.268, 2.736, 16.842], [3.773, 3.951, 21.481], [10.019, 0.259, 17.694], [8.974, 7.624, 18.557], [10.018, 5.357, 16.801], [3.777, 7.451, 21.489], [4.792, 2.561, 19.689], [4.893, 2.203, 21.768], [7.557, 0.449, 22.875], [1.012, 2.202, 23.256], [10.144, 2.202, 21.781], [2.306, 3.949, 22.879], [8.058, 1.074, 17.754], [4.264, 4.092, 17.744], [9.026, 7.454, 21.484], [6.256, 5.702, 23.246], [2.306, 7.451, 22.879], [6.303, 7.449, 21.287], [1.056, 7.454, 21.295], [9.731, 8.091, 15.894], [3.776, 0.454, 21.482], [3.977, 6.657, 16.638], [1.291, 1.573, 15.984], [2.311, 0.45, 22.88], [2.034, 7.957, 18.091], [7.037, 8.221, 19.233], [7.228, 10.106, 18.8], [7.678, 5.061, 18.084], [8.132, 10.56, 16.038], [1.009, 5.705, 23.247], [4.089, 5.484, 13.656], [8.699, 5.704, 23.298], [4.89, 5.7, 21.77], [3.872, 7.029, 18.598], [6.26, 2.204, 23.242], [4.879, 8.681, 19.449], [2.503, 5.75, 19.362], [9.422, 3.968, 18.582], [2.46, 1.572, 18.976], [9.029, 0.451, 21.489], [1.055, 0.45, 21.299], [6.304, 0.45, 21.289], [8.4, 6.66, 16.868], [10.14, 5.704, 21.774], [4.628, 0.461, 18.552], [8.134, 2.079, 14.516], [7.2, 9.208, 14.266], [6.583, 7.5, 17.545], [3.158, 0.632, 12.137], [7.88, 4.343, 14.502], [1.573, 7.156, 15.782], [2.251, 4.648, 15.568], [4.68, 3.028, 15.046], [9.82, 0.33, 11.783], [0.339, 3.496, 14.102], [9.509, 4.207, 13.192], [5.991, 0.815, 14.343], [2.541, 3.39, 13.161], [7.324, 6.861, 14.996]]}, "run_times": ["melt and quench of 2 cells with the learned potential PET-MAD, 64 runs (159 atoms): 2,457 to 6,247 s each on 4 vCPUs (AMD EPYC, Intel Xeon).", "r²SCAN relaxation, 128 runs (159 atoms): 148 to 805 s each on 16 vCPUs (AMD EPYC, Intel Xeon).", "HSE06 single point, 4 runs (159 atoms): 485 to 818 s each on 16 vCPUs (AMD EPYC, Intel Xeon)."]}